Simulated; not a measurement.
{"formula": "RbNaFe2Cl8", "space_group": "C2/m", "property": "magnetic ground state among collinear orders", "method": {"name": "r²SCAN+U+rVV10 (U = 2.5 eV on Fe)", "program": "dft", "known_error": "On oxides and halides with a U in our tests, it told rightly whether a magnet has a net moment or is an antiferromagnet in 158 of 184, missed measured ordered moments by 0.3 μB on average, and gave an order to 10 of 11 that really have none. Its competing phases and elements may have used any of our builds. Put on one zero, their energies agreed within 0.13 meV per atom in nine of ten, but about one magnetic run in fifty ended in another state."}, "notes": ["The moments are spins alone, and a site's is that within a sphere whose radius is about 0.4 of its atom's shortest bond.", "A label such as Cl1 counts that element's sites, in the structure's order.", "In our tests on five chlorides and bromides, the gap in r²SCAN with a U was up to 1.5 eV too narrow."], "caution": "Some of these results are doubtful; see the notes after them.", "values": {"magnetic_order": "antiferromagnetic", "kind_of_order_is_decided_in_this_method": true, "net_moment_μB_per_formula_unit": 0.0, "site_moments_μB": {"Fe": [3.9, -3.9], "Cl1": [0.15, -0.15], "Cl2": [0.15, -0.15], "Cl3": [0.13, -0.13]}, "list_of_orders": [{"order": "the ground state's order (spins opposed in all of the Fe–Fe pairs at 4.86 Å, none at 5.33 Å and half at 6.06 Å)", "energy_meV_per_magnetic_atom": -2.0}, {"order": "spins opposed in all of the Fe–Fe pairs at 4.86 Å, all at 5.33 Å and half at 6.06 Å", "energy_meV_per_magnetic_atom": -1.6}, {"order": "spins opposed in none of the Fe–Fe pairs at 4.86 Å, none at 5.33 Å and half at 6.06 Å", "energy_meV_per_magnetic_atom": -1.5}, {"order": "spins opposed in none of the Fe–Fe pairs at 4.86 Å, all at 5.33 Å and half at 6.06 Å", "energy_meV_per_magnetic_atom": -1.1}, {"order": "parallel spins", "energy_meV_per_magnetic_atom": 0}]}, "structure": {"cell": {"a": 10.225, "b": 7.307, "c": 9.47, "beta": 99.5}, "sites": [["Rb", "2a", 0, 0, 0], ["Na", "2c", 0, 0, 0.5], ["Fe", "4i", 0.4074, 0, 0.7202], ["Cl", "4i", 0.2684, 0, 0.5172], ["Cl", "4i", 0.3194, 0, 0.9176], ["Cl", "8j", 0.0357, 0.2538, 0.7232]], "relaxed_in": "r²SCAN+U+rVV10 (U = 2.5 eV on Fe)", "starting_structure": "a calculated one from the Alexandria database"}, "ground_state": {"method": "r²SCAN+U+rVV10", "program": "dft", "energy_above_hull_meV_per_atom": 22}, "notes_on_the_results": {"notes": ["By their coarse meshes of k-points, the list's energies can be several meV off.", "Spins are opposed in all of the Fe–Fe pairs at 4.86 Å and in none at 5.33 Å. The spins form (1 1 −1) layers 2.0 to 3.3 Å apart, two up and two down.", "This is the lowest state found from 18 collinear starts. The list's distances and energies, per Fe, are from rougher runs with fewer k-points, on the structure relaxed from parallel spins. With the full k-points, and relaxed only where that promised a gain, this state lies 2.0 meV per Fe below parallel spins. Relaxing this order promised next to no gain, so its structure is the one to which the parallel start relaxed. The list leaves out further states, from −0.7 up."]}}